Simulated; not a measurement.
{"step": "Si–H + H on an anion → bare Si + H₂, in a cell of charge +1", "site": "a dangling bond on Si, backed by two Si and one Ge (a centre of the Pb family)", "place": "0.9 Å into the Si₀.₅Ge₀.₅ from interface 1, strained Si₀.₅Ge₀.₅(001) under SiO₂", "stack": "SiO₂ on strained Si₀.₅Ge₀.₅(001)", "series": ["H that takes the H off one passivated site (at H106, a dangling bond on Si, backed by two Si and one Ge (a centre of the Pb family)) in a stack of SiO₂ on strained Si₀.₅Ge₀.₅(001), by that H", "the step X–H + H on an anion → bare X + H₂, in a cell of charge +1 (X is the site's own atom), at the dangling bonds in a stack of SiO₂ on strained Si₀.₅Ge₀.₅(001)", "X–H + H on an anion → bare X + H₂, in a cell of charge +1 (X is the site's own atom), at the dangling bond that H106 leaves in a stack of SiO₂ on Si(001) (model 3), and in stacks of the same bonding, by the channel's share of Ge"], "model": "The clean cell has 208 atoms and is 10.9 × 10.9 Å in the plane. It repeats 18 Å of Si₀.₅Ge₀.₅ and 12 Å of amorphous SiO₂, with no vacuum. In the plane the Si₀.₅Ge₀.₅ has r²SCAN's lattice constant of Si (a = 5.444 Å). The alloy is ordered, but its atoms that bond to the film's anions are all Si, and so are those that bear H. Its band edges are those of a 16-atom cell, which in r²SCAN lay within 0.06 eV (about 10% of the gap) of the mean of six random 64-atom ones. The film is one small, fully bonded network of about 2.2 g/cm³, which stands in for the glass. The channel's atoms with one, two and three bonds to O number 2, 5 and 2 at interface 1, and 2, 5 and 0 at interface 2. The cell has the bonds of a model of SiO₂ on Si(001). That is one of 48 networks that were annealed by switching bonds under a model of springs, with six H atoms on chosen sorts of site. The learned potential PET-MAD relaxed the lowest, and r²SCAN chose among eight for a low energy, a clean gap, a small field in the channel and a usual density. The cell was aged until 47 anneals and pushes with PET-MAD proposed nothing that r²SCAN put 0.01 eV lower. r²SCAN then relaxed its atoms and its period. A real interface has many local structures, and this is only one. The disorder of so small a cell leaves a built-in field of about 0.5 V/nm in the film, in HSE06, which shifts its levels with depth.", "method": "Plane-wave PAW DFT in our DFT code, with waves that fade out about a cutoff of 510 eV and end at 561, the one k-point (¼, ¼, ¼) and 0.01 eV of Gaussian smearing. A model of springs sketched routes for this step, with its possible partners and the sides from which they meet. A learned potential followed those, and proposed 4 routes. The meta-GGA r²SCAN took a single point at each one's top, and relaxed the ends of the lowest 3, with all atoms free in a fixed lattice. It ran a climbing-image nudged elastic band of five inner images on 1 of them. The screened hybrid HSE06 then relaxed that route's ends and band again. The values in the double range-separated hybrid HISS are single points on HSE06's structures. A charge's periodic images are removed by this study's own solution of Komsa and Pasquarello's model for layered dielectrics. A band edge is the bulk's in the same functional, lined up by the potential in its layer. Every functional's start, top and end were solved with a search for lower electronic states. This is one step at one site of one model, and another mechanism can be lower. The energies have no vibrations, tunnelling or temperature.", "known_errors": "Against 10 measured activation energies of H₂'s reaction with dangling bonds and of the H's loss, with zero-point terms, HSE06 was 0.35 eV off on average (16% of their size). That missed our marks, but beat predicting no change between like cases. The others' mean misses were: HISS 0.36 eV (17%), r²SCAN 0.39 eV (18%). At the Si and Ge of a channel, its barriers counted from H₂ in the gas were on average 0.33 eV too low (21%), and its energies to free an H atom 0.48 eV too high (18%). Some of the measured barriers count from H₂ dissolved in the oxide, which could move that first error by 0.1 eV (6%) either way. Those are all in Si, SiGe, SiC or SiO₂, and no other material's, passivant's or step's energy was checked. This stack's HSE06 barrier for electrons from Si₀.₅Ge₀.₅ into amorphous SiO₂, as a mean over its interfaces, is 0.70 eV (23%) under one laboratory's measurement. In 162 cases drawn at random, a wider search from another seed found a top over 0.1 eV lower in r²SCAN for 11, by up to 1.05 eV (65% of its barrier). In 124 cases, VASP's r²SCAN barrier on the same structures differed by 0.01 eV on average (0.9%). A site alone was relaxed once from the clean stack's structure, with no search for lower forms. ", "notes": ["In r²SCAN another route's start, with the reactants placed otherwise, lies 0.21 eV under this one's, so the barrier from there is that much higher.", "In r²SCAN the end is lower with more unpaired spins than the path had, and has that state's energy, without a relaxation of its own."], "conventions": "The reaction energy is the end's less the start's. Each is this route's own local minimum, with the reactants or the products side by side, and their lowest form can lie well under it. Atoms keep their numbers in the clean stack, but for added ones and the site's own H, which follow those, and z runs across the layers. Each near atom is given in one periodic image, so a bond may cross the cell's edge. An IAO charge is an atom's charge in our DFT code's intrinsic atomic orbitals. This thin cell's gap is wider than the bulk's, so it can hold a carrier on atoms that it would leave in a thick layer.", "bonds_in_HSE06": {"broken": ["Si100–H209", "O107–H210"], "formed": ["H209–H210"]}, "barrier_eV": {"HSE06": 0.63, "HISS": 0.74, "r²SCAN": 0.51}, "reverse_barrier_eV": {"HSE06": 0.2, "HISS": 0.17, "r²SCAN": 0.41}, "reaction_energy_eV": {"HSE06": 0.43, "HISS": 0.56, "r²SCAN": 0.1}, "eV over the neutral dangling bond alone, H₂ in the gas and a hole at the valence edge of Si₀.₅Ge₀.₅": {"start": {"HSE06": 0.0, "HISS": -0.21, "r²SCAN": 0.38}, "top": {"HSE06": 0.63, "HISS": 0.53, "r²SCAN": 0.89}, "end": {"HSE06": 0.43, "HISS": 0.35, "r²SCAN": 0.48}}, "agreement_of_the_functionals": {"spread_of_the_barrier": "0.23 eV, or 37% of HSE06's barrier", "all_give_the_reaction_energy_one_sign": true}, "paths": {"HSE06": {"distance_along_it_angstrom": [0.0, 0.77, 1.61, 2.43, 3.13, 4.02, 4.74], "uncorrected_energy_eV": [0.0, 0.63, 0.49, 0.49, 0.47, 0.48, 0.46], "lengths_angstrom": {"Si100–H209": [1.51, 1.7, 1.99, 2.53, 2.82, 3.23, 2.84], "O107–H210": [0.99, 1.49, 2.22, 2.55, 3.05, 3.07, 3.44], "H209–H210": [1.58, 0.88, 0.77, 0.75, 0.75, 0.75, 0.75]}}, "r²SCAN": {"distance_along_it_angstrom": [0.0, 0.73, 1.43, 1.91, 3.36, 3.99, 4.74], "uncorrected_energy_eV": [0.0, 0.51, 0.38, 0.34, 0.2, 0.2, 0.2], "lengths_angstrom": {"Si100–H209": [1.51, 1.71, 2.02, 2.3, 3.06, 3.32, 3.05], "O107–H210": [0.99, 1.5, 2.11, 2.32, 3.12, 3.14, 3.52], "H209–H210": [1.58, 0.88, 0.77, 0.75, 0.74, 0.74, 0.74]}}}, "hydrogen's_vibrations_in_r²SCAN": {"moving_atoms_with_all_others_held": ["H209", "H210"], "harmonic_modes_per_cm": {"start": [543, 627, 712, 1147, 1997, 3084], "top": ["436i", 420, 836, 962, 1397, 2369], "end": ["73i", 91, 252, 288, 374, 4376]}, "zero_point_energy_to_add_eV": {"barrier": {"H": -0.132, "D": -0.093}, "reverse_barrier": {"H": 0.037, "D": 0.026}, "reaction_energy": {"H": -0.169, "D": -0.12}}}, "rates": {"about": "Estimates as (kT/h) exp(−barrier/kT), with any zero-point term above, and with no entropy or tunnelling. They are for atoms that already lie as at that end, so the supply of a reactant isn't in them. A barrier under 0.15 eV has none, nor has a path with no top between its ends, or an end that is held or that lies over a dip. The isotope ratio is from the harmonic partition functions of the modes above. An error of 0.1 eV is a factor of 18 at 125 °C, and of 6 at 400 °C.", "forward at 125 °C": {"log10_per_second": {"HSE06": 6.6, "HISS": 5.2, "r²SCAN": 8.1}, "spread_in_decades": 2.9, "rate_over_that_with_D_for_every_moving_H": 3.3}, "forward at 400 °C": {"log10_per_second": {"HSE06": 9.4, "HISS": 8.6, "r²SCAN": 10.3}, "spread_in_decades": 1.7, "rate_over_that_with_D_for_every_moving_H": 2.2}, "reverse at 125 °C": {"log10_per_second": {"HSE06": 9.9, "HISS": 10.3, "r²SCAN": 7.3}, "spread_in_decades": 3.0, "rate_over_that_with_D_for_every_moving_H": 1.9}, "reverse at 400 °C": {"log10_per_second": {"HSE06": 11.4, "HISS": 11.6, "r²SCAN": 9.8}, "spread_in_decades": 1.8, "rate_over_that_with_D_for_every_moving_H": 1.9}}, "electrons_in_HSE06": {"gap of Si₀.₅Ge₀.₅, eV": 0.74, "start": {"iao_charges": {"H209": -0.12, "H210": 0.4, "Si100": 0.05, "O107": -0.72}}, "top": {"iao_charges": {"H209": -0.04, "H210": 0.23, "Si100": 0.16, "O107": -0.84}, "localised orbitals over the valence edge of Si₀.₅Ge₀.₅": [{"eV": 0.95, "spin": "both", "filling": 0.0, "largest_shares": {"Si100": 0.12, "Si89": 0.05, "H210": 0.05, "H209": 0.04}}]}, "end": {"iao_charges": {"H209": 0.0, "H210": 0.02, "Si100": 0.17, "O107": -0.91}, "localised orbitals over the valence edge of Si₀.₅Ge₀.₅": [{"eV": 0.04, "spin": "both", "filling": 0.0, "largest_shares": {"Si100": 0.39}}]}}, "ends_in_HSE06": {"start": [{"atom": "H209", "bonds_angstrom": {"Si100": 1.512}}, {"atom": "H210", "bonds_angstrom": {"O107": 0.986}}, {"atom": "Si100", "bonds_angstrom": {"H209": 1.512, "Si105": 2.308, "Si92": 2.316, "Ge93": 2.39}, "bond_angles_degrees": [101.2, 106.0, 109.2, 109.3, 114.3, 116.3]}, {"atom": "O107", "bonds_angstrom": {"H210": 0.986, "Si97": 1.74, "Si89": 1.755}, "bond_angles_degrees": [109.8, 115.8, 128.3]}], "end": [{"atom": "H209", "bonds_angstrom": {"H210": 0.747}}, {"atom": "H210", "bonds_angstrom": {"H209": 0.747}}, {"atom": "Si100", "bonds_angstrom": {"Si92": 2.275, "Si105": 2.285, "Ge93": 2.345}, "bond_angles_degrees": [105.9, 122.7, 123.5]}, {"atom": "O107", "bonds_angstrom": {"Si97": 1.624, "Si89": 1.638}, "bond_angles_degrees": [128.6]}]}, "near_atoms_in_HSE06_angstrom": {"start": {"H210": [-0.49, 0.3, -0.34], "H209": [0.68, -0.27, 0.56], "O107": [-1.29, 0.77, -0.67], "Si100": [1.62, -1.25, -0.1], "Si97": [-1.62, 2.14, 0.35], "O108": [-0.1, 2.67, 0.23], "Si89": [-2.42, -0.19, -1.6], "O197": [-2.07, 1.37, 1.68], "Si92": [0.4, -2.67, -1.46], "Si83": [-0.92, -1.39, -2.89], "Si90": [0.64, 3.09, -1.24], "Ge93": [3.24, 0.08, -1.26], "Ge82": [1.79, 1.47, -2.62], "Si105": [2.94, -2.25, 1.51], "O196": [-3.27, -1.87, 1.24], "Si104": [-3.9, -1.11, -0.06], "O192": [-1.69, -0.02, 3.83], "Si138": [-2.35, 1.35, 3.28], "O174": [3.52, -0.94, 2.32], "Si99": [-0.56, -4.25, -0.02], "O172": [2.26, 0.88, 3.88], "O200": [2.35, -3.27, 2.65], "Ge86": [-3.63, 1.36, -2.91], "Si102": [-3.23, 3.7, -0.23], "O144": [-4.86, 0.11, 0.48], "Si135": [3.25, -0.39, 3.83], "Ge103": [4.53, -3.64, 0.39]}, "top, those over 0.1 Å from the start": {"H210": [0.0, 0.0, 0.0], "O107": [-1.18, 0.69, -0.61], "Si100": [1.68, -1.34, -0.23], "Si97": [-1.56, 2.02, 0.32], "Si89": [-2.32, -0.15, -1.52]}, "end, those over 0.1 Å from the start": {"H210": [0.73, 0.13, 1.94], "H209": [0.21, -0.37, 1.76], "O107": [-1.27, 0.88, -0.76], "Si100": [1.85, -1.46, -0.29], "Si97": [-1.57, 2.05, 0.32], "Si89": [-2.33, -0.1, -1.54]}}, "run_times": ["r²SCAN relaxation in our DFT code (208 atoms): 57 s on 16 vCPUs (AMD EPYC).", "r²SCAN single point with a search for lower states in our DFT code, 5 runs (207 to 209 atoms): 113 to 495 s each on 16 vCPUs (AMD EPYC, AMD EPYC 9755, AMD EPYC 9R45, Intel Xeon 6975P-C).", "sketches of the reaction's routes from a model of springs: 2 s on 2 vCPUs (AMD EPYC).", "searches for saddles and their ends with a learned potential, and not DFT (209 atoms): 28 s on one shared H100.", "r²SCAN single point in our DFT code, 4 runs (209 atoms): 32 to 66 s each on 16 vCPUs (AMD EPYC).", "r²SCAN relaxation of a reaction's end in our DFT code, 7 runs (207 to 209 atoms): 50 to 168 s each on 16 vCPUs (AMD EPYC, Intel Xeon).", "r²SCAN elastic band in our DFT code (209 atoms): 1,838 s on 16 vCPUs (AMD EPYC).", "HSE06 relaxation in our DFT code (208 atoms): 292 s on 16 vCPUs (AMD EPYC).", "HSE06 single point with a search for lower states in our DFT code, 2 runs (207 to 208 atoms): 30 to 31 s each on one H200.", "HSE06 relaxation of a reaction's end in our DFT code, 2 runs (209 atoms): 586 to 1,095 s each on 16 vCPUs (AMD EPYC 9755, Intel Xeon Platinum 8259CL).", "HSE06 elastic band in our DFT code (209 atoms): 5,992 s on 32 vCPUs (Intel Xeon).", "HSE06 single point with a search for lower states in our DFT code, 3 runs (209 atoms): 583 to 1,684 s each on 32 vCPUs (AMD EPYC, Intel Xeon).", "HSE06 relaxation of a reaction's end in our DFT code (207 atoms): 18 s on one H200.", "HISS single point with a search for lower states in our DFT code, 3 runs (209 atoms): 575 to 1,118 s each on 32 vCPUs (AMD EPYC, AMD EPYC 9755, Intel Xeon).", "HISS single point with a search for lower states in our DFT code (208 atoms): 64 s on one H100.", "HISS single point with a search for lower states in our DFT code (207 atoms): 57 s on one H200.", "r²SCAN displacements of hydrogen in our DFT code, 3 runs (209 atoms): 424 to 843 s each on 16 vCPUs (AMD EPYC 9755, Intel Xeon)."]}